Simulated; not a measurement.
{"formula": "Rb2NpPuS4", "space_group": "P2/m", "property": "electric field gradients and quadrupole couplings", "method": {"name": "r²SCAN+rVV10", "program": "dft", "known_error": "In our tests on 74 crystals, none a known magnet or with a U, 83 quadrupole couplings lay typically 10% from the measured ones, but small ones can be far off, and in four salts with nearly degenerate d orbitals Fe's Mössbauer splittings were mostly 1.6 to 3 times too large."}, "notes": ["The gradients are for atoms at rest. Vzz is the tensor's principal value of largest size. A coupling is the size of eQVzz/h, for the isotope's tabulated quadrupole moment Q (Stone, IAEA, INDC(NDS)-0833, 2021). A site's number counts its element's sites in the structure's order.", "Spin–orbit coupling is left out, which can move the gradients at and beside Np and Pu. In our tests it moved some heavy elements' by next to nothing, and Bi's in Bi₂Se₃ by over half.", "The gradients are those of the magnetic state, whose order, uneven filling of the orbitals or slight distortion can give a site a gradient or an asymmetry that the structure's symmetry forbids. Where it makes a site's atoms differ, the largest is given. An NQR line leaves out the hyperfine field of that order, which would split it.", "The remaining notes are on the crystal's structure and ground state.", "A partly filled 5f shell has several states in r²SCAN, and a calculation can end in one that is up to 0.1 eV per atom above the lowest, with another gap and another ranking of the magnetic orders.", "The ground state's moments on neptunium and plutonium are the spins alone, without the orbital moments that spin–orbit coupling brings. The real moments on neptunium and plutonium, and their order, may be quite different, or they may vanish.", "r²SCAN puts the filled 5f levels of neptunium and plutonium too high and the empty ones too low, so the real gap may be much wider than r²SCAN's.", "The ground state's two gaps alone don't show whether spin–orbit coupling has inverted the bands.", "With spin–orbit coupling a gap in r²SCAN+rVV10 is usually too narrow, unless the bands are inverted, so it needn't be nearer the real one than the gap without.", "r²SCAN+rVV10 can choose the wrong magnetic order, or give one to a crystal that really has none."], "caution": "The crystal's structure or ground state is in some doubt; see the notes after the results.", "structure": {"cell": {"a": 7.187, "b": 4.18, "c": 7.959, "beta": 107.64}, "sites": [["Rb", "1a", 0, 0, 0], ["Rb", "1e", 0.5, 0.5, 0], ["Np", "1f", 0, 0.5, 0.5], ["Pu", "1g", 0.5, 0, 0.5], ["S", "2m", 0.2326, 0, 0.6965], ["S", "2n", 0.2683, 0.5, 0.3042]], "relaxed_in": "r²SCAN+rVV10", "starting_structure": "a calculated one from the Alexandria database"}, "values": {"sites": {"Rb1": {"Vzz_1e21_V_per_m2": -5.75, "asymmetry": 0.02, "Vzz_axis": "at 46° to its shortest bond (to S)", "isotope": "87Rb", "quadrupole_coupling_size_MHz": 18.6, "highest_NQR_line_MHz": 9.28}, "Rb2": {"Vzz_1e21_V_per_m2": -5.78, "asymmetry": 0.02, "Vzz_axis": "at 45° to its shortest bond (to S)", "isotope": "87Rb", "quadrupole_coupling_size_MHz": 18.6, "highest_NQR_line_MHz": 9.32}, "Np": {"Vzz_1e21_V_per_m2": null}, "Pu": {"Vzz_1e21_V_per_m2": null}, "S1": {"Vzz_1e21_V_per_m2": -0.43, "asymmetry": 0.53, "isotope": "33S", "quadrupole_coupling_size_MHz": 0.725, "highest_NQR_line_MHz": 0.379}, "S2": {"Vzz_1e21_V_per_m2": 0.64, "asymmetry": 0.27, "isotope": "33S", "quadrupole_coupling_size_MHz": 1.07, "highest_NQR_line_MHz": 0.541}}}, "ground_state": {"method": "r²SCAN+rVV10", "program": "dft", "energy_above_hull_meV_per_atom": 0, "magnetic_order": "ferromagnetic", "kind_of_order_is_decided_in_this_method": false}, "notes_on_the_results": {"notes": ["In 10²¹ V/m², Vzz comes out as +16.0 (asymmetry 0.06) at Np and +16.2 (asymmetry 0.14) at Pu. That isn't given as a value, since the f shell may be partly filled, and this calculation can't be relied on for which of its orbitals are filled.", "The remaining notes are on the crystal's structure and ground state.", "The magnetic order is undecided, since the lowest states are too close to rank with confidence."]}, "run_times": {"this_property": ["r²SCAN+rVV10 single point with electric field gradients (8 atoms, 200 k-points, spin-polarised): 3.0 min on 16 vCPUs (Intel Xeon)."]}}